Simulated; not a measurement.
{"formula": "C8H24AuIP2", "space_group": "Cmcm", "property": "relaxed structure and formation energy", "method": {"name": "r²SCAN+rVV10", "program": "dft", "known_error": "On molecular and organic crystals with hydrogen in our tests, none with a Hubbard U, it put 14 formation energies 0.1 eV per atom below their measured enthalpies, and made volumes 5% too small, on average. Its competing phases and elements may have used any of our builds. Put on one zero, their energies agreed within 0.13 meV per atom in nine of ten, but about one magnetic run in fifty ended in another state."}, "notes": ["A learned potential took the relaxation's first steps, and DFT finished it. No distortion of lower symmetry was looked for, except any that an order of spins or orbitals brings, so the crystal may be unstable against one.", "The values with spin–orbit coupling rest on a further run, with no atom moved. All the others leave it out.", "The hull is built from a list of measured and predicted phases of these elements, in the same method. Most of those were relaxed by a learned potential and then loosely by DFT, which in a few left the potential's cell as it was.", "In our tests the cohesive energies of 22 transition metals missed by 0.4 eV per atom on average, and a compound carries its elements' errors in proportion.", "The formation energy leaves out zero-point energy, which matters with so much hydrogen.", "The cohesive energy is relative to free atoms, and not to free molecules.", "An organic compound can lie far above the hull and still keep, since its bonds change only over high barriers.", "The groups are judged by their atoms' distances, and leave out bonds to metals.", "A label such as C1 counts that element's sites, in the structure's order.", "Our list of phases has no other structure of this formula, so none was compared.", "In a crystal of molecules, the gap in r²SCAN+rVV10 was typically 35 to 45% narrower than by G₀W₀ in our tests.", "With spin–orbit coupling a gap in r²SCAN+rVV10 is usually too narrow, so it needn't be nearer the real one than the gap without."], "structure": {"cell": {"a": 10.907, "b": 20.397, "c": 7.392}, "sites": [["Au", "4c", 0, 0.0701, 0.25], ["C", "8g", 0.1266, 0.9923, 0.25], ["C", "8g", 0.1508, 0.2304, 0.25], ["C", "16h", 0.2693, 0.1288, 0.0562], ["P", "8g", 0.1705, 0.1426, 0.25], ["H", "8g", 0.2225, 0.0071, 0.25], ["H", "8g", 0.2422, 0.2526, 0.25], ["H", "16h", 0.1012, 0.245, 0.1286], ["H", "16h", 0.108, 0.0374, 0.6306], ["H", "16h", 0.149, 0.3406, 0.5718], ["H", "16h", 0.2198, 0.1429, 0.5662], ["H", "16h", 0.2044, 0.4226, 0.5465], ["I", "4c", 0, 0.7888, 0.25]], "relaxed_in": "r²SCAN+rVV10", "before_relaxation": {"source": "a calculated one from the Materials Project", "space_group": "Cmcm", "cell": {"a": 11.888, "b": 20.282, "c": 7.856}, "sites": [["Au", "4c", 0, 0.0734, 0.25], ["C", "8g", 0.1203, 0.996, 0.25], ["C", "8g", 0.1403, 0.2365, 0.25], ["C", "16h", 0.2497, 0.1333, 0.0661], ["P", "8g", 0.1589, 0.1476, 0.25], ["H", "8g", 0.2061, 0.0155, 0.25], ["H", "8g", 0.2242, 0.2595, 0.25], ["H", "16h", 0.0943, 0.2514, 0.1351], ["H", "16h", 0.1079, 0.0346, 0.6367], ["H", "16h", 0.1723, 0.3381, 0.5836], ["H", "16h", 0.2064, 0.1501, 0.5498], ["H", "16h", 0.23, 0.4191, 0.5537], ["I", "4c", 0, 0.7739, 0.25]]}}, "values": {"formation_energy_eV_per_atom": -0.189, "energy_above_hull_meV_per_atom": 55, "cohesive_energy_eV_per_atom": 3.8, "band_gap_eV": 3.68, "gap_is_direct": false, "least_direct_gap_eV": 3.69, "density_g_per_cm3": 2.04, "volume_Å3_per_atom": 11.42, "magnetic_order": "none", "formation_energy_with_spin_orbit_eV_per_atom": -0.19, "band_gap_with_spin_orbit_eV": 3.43, "least_direct_gap_with_spin_orbit_eV": 3.44, "covalent_groups_of_non_metals_per_formula_unit": {"CH3": 2, "C3H9P": 2}, "dimensions_of_bonding": 0, "is_polar": false, "nearest_neighbours_Å": {"C–H": 1.09, "C–P": 1.8, "Au–C": 2.1, "H–I": 2.91}, "neighbours": {"Au": "2 C at 2.10 Å (82° apart) and 2 P at 2.38 Å [AuC₂P₂ square, angles 82 to 103°]", "C1": "3 H at 1.09 Å and 1 Au at 2.10 Å", "C2 and C3": "3 H at 1.09 Å and 1 P at 1.80 to 1.81 Å", "P": "3 C (1 at 1.80 and 2 at 1.81 Å) and 1 Au at 2.38 Å", "H1, H2, H3, H4, H5, H6 and H7": "1 C at 1.09 Å", "I": "2 H at 2.91 Å (151° apart)"}, "lowest_mixture_of_other_formulas": [{"formula": "C4H12PI", "space_group": "P6_3mc", "share_of_atoms": 0.5, "formation_energy_eV_per_atom": -0.26, "structure_is_by_analogy": true}, {"formula": "CH4", "space_group": "I-43m", "share_of_atoms": 0.417, "formation_energy_eV_per_atom": -0.258, "structure_is_from": "the Materials Project"}, {"formula": "Au2P3", "space_group": "C2/m", "share_of_atoms": 0.046, "formation_energy_eV_per_atom": -0.143, "structure_is_from": "the Materials Project"}, {"formula": "C", "share_of_atoms": 0.028}, {"formula": "Au", "share_of_atoms": 0.009}], "energy_above_that_mixture_meV_per_atom": 55}, "notes_on_the_results": {"notes": ["The strongest bonds, judged by their lengths, form separate AuC₈P₂H₂₄ groups and single I atoms, and the shortest contact between those is H–H at 2.46 Å. That joins two of one kind of part, and not parts of different kinds. Between atoms other than H it is C–C at 3.69 Å.", "The formation energy is relative to fcc Au, graphite, black P (measured enthalpies usually start from red P or else from white P, which lies higher), H₂ molecules and solid I₂.", "The relaxed crystal is itself among the listed phases, one from the Materials Project, and the Materials Project or the COD lists a sample in its space group.", "No moments survive from a start with parallel spins.", "The band gap is indirect, from a point near k = (0.33, 0, 0.33) to a point near k = (0, 0, 0.17). At their nearest, the two edges' k-points lie 0.24 Å⁻¹ apart. The least direct gap lies at a point near k = (0, 0, 0.17). Here k is in the reciprocal axes of the conventional cell."]}, "run_times": {"relaxation_and_ground_state": ["The learned potential PET-MAD, first guess at the structure, which DFT may not use (72 atoms): 31 s on 4 vCPUs (AMD EPYC).", "r²SCAN+rVV10 single point, 2 runs (72 atoms): 9 s (9 k-points) and 18 s (12 k-points, spin-polarised) on 16 vCPUs (Intel Xeon).", "r²SCAN+rVV10 relaxation, 3 runs (72 atoms): from 18 s (16 k-points, 2 steps) to 40 s (12 k-points, 10 steps) on 16 vCPUs (Intel Xeon), summing to 83 s.", "r²SCAN+rVV10 single point with band energies, 2 runs (72 atoms, 16 k-points): 31 s (bands at 20 k-points) and 32 s (bands at 32 k-points) on 16 vCPUs (Intel Xeon).", "r²SCAN+rVV10+SOC single point with band energies, 2 runs (72 atoms, 9 k-points): 46 s (bands at 13 k-points) and 68 s (with a search for the band edges over many further k-points) on 16 vCPUs (Intel Xeon).", "Together these used 79 vCPU-minutes."]}}